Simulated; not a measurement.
{"formula": "Lu2SiO5", "space_group": "P2_1/c", "property": "infrared spectrum", "method": {"name": "r²SCAN, from the harmonic vibrations at Γ and the Born charges", "program": "dft", "known_error": "In our tests of r²SCAN on 200 measured infrared and Raman lines of 41 crystals, half of the frequencies were within 1.6% and nine in ten within 7%, soft ones worst, but no intensity was compared with a measurement."}, "notes": ["By symmetry, the optical modes are 24Ag + 24Bg, seen in Raman spectra alone; and 23Au + 22Bu, seen in infrared spectra alone.", "The lines are at their harmonic, transverse frequencies. Stability away from Γ wasn't calculated. Intensities are areas, averaged over directions and for a mole of the formula as it's written. A relative one has the largest as 100, and is null where symmetry forbids the line. Brackets give the direction of the field that is absorbed. Only the main shares of the kinetic energy are given. A line with no motion named may still stretch bonds.", "The remaining notes are on the crystal's structure and ground state.", "A real form can lie above another if it is made at high pressure or temperature. DFT can also misrank two forms, as r²SCAN puts rutile above anatase, and hcp Co above bcc.", "The gap in r²SCAN is typically 20 to 30% too narrow, by our tests."], "caution": "The crystal's structure or ground state is in some doubt; see the notes after the results.", "structure": {"cell": {"a": 9.044, "b": 6.636, "c": 6.609, "beta": 101.55}, "sites": [["Lu", "4e", 0.0328, 0.1187, 0.2296], ["Lu", "4e", 0.3557, 0.141, 0.0082], ["Si", "4e", 0.2978, 0.5966, 0.0002], ["O", "4e", 0.1081, 0.1216, 0.925], ["O", "4e", 0.1152, 0.6455, 0.9769], ["O", "4e", 0.2884, 0.0599, 0.3023], ["O", "4e", 0.3565, 0.0632, 0.6842], ["O", "4e", 0.3993, 0.704, 0.5031]], "relaxed_in": "r²SCAN", "starting_structure": "a measured one from the Crystallography Open Database"}, "values": {"infrared_active_lines": 45, "strongest_line_cm-1": 971, "its_intensity_km_per_mol": 877, "total_intensity_km_per_mol": 5963, "highest_polar_longitudinal_frequency_cm-1": 1052, "lines": [{"frequency_cm-1": 68, "symmetry": "Ag", "relative_intensity": null, "raman_active": true, "kinetic_energy": "Lu 84%"}, {"frequency_cm-1": 75, "symmetry": "Bg", "relative_intensity": null, "raman_active": true, "kinetic_energy": "Lu 81%"}, {"frequency_cm-1": 82, "symmetry": "Au (∥ b)", "relative_intensity": 0, "raman_active": false, "kinetic_energy": "Lu 92%"}, {"frequency_cm-1": 87, "symmetry": "Bu (⊥ b)", "relative_intensity": 3, "raman_active": false, "kinetic_energy": "Lu 91%"}, {"frequency_cm-1": 88, "symmetry": "Ag", "relative_intensity": null, "raman_active": true, "kinetic_energy": "Lu 97%"}, {"frequency_cm-1": 92, "symmetry": "Bg", "relative_intensity": null, "raman_active": true, "kinetic_energy": "Lu 82%"}, {"frequency_cm-1": 93, "symmetry": "Au (∥ b)", "relative_intensity": 0, "raman_active": false, "kinetic_energy": "Lu 93%"}, {"frequency_cm-1": 97, "symmetry": "Ag", "relative_intensity": null, "raman_active": true, "kinetic_energy": "Lu 92%"}, {"frequency_cm-1": 114, "symmetry": "Bu (⊥ b)", "relative_intensity": 0, "raman_active": false, "kinetic_energy": "Lu 94%"}, {"frequency_cm-1": 116, "symmetry": "Au (∥ b)", "relative_intensity": 0, "raman_active": false, "kinetic_energy": "Lu 93%"}, {"frequency_cm-1": 118, "symmetry": "Ag", "relative_intensity": null, "raman_active": true, "kinetic_energy": "Lu 98%"}, {"frequency_cm-1": 124, "symmetry": "Bg", "relative_intensity": null, "raman_active": true, "kinetic_energy": "Lu 92%"}, {"frequency_cm-1": 128, "symmetry": "Au (∥ b)", "relative_intensity": 1, "raman_active": false, "kinetic_energy": "Lu 93%"}, {"frequency_cm-1": 133, "symmetry": "Bg", "relative_intensity": null, "raman_active": true, "kinetic_energy": "Lu 55%, O 36%"}, {"frequency_cm-1": 140, "symmetry": "Ag", "relative_intensity": null, "raman_active": true, "kinetic_energy": "Lu 91%"}, {"frequency_cm-1": 150, "symmetry": "Ag", "relative_intensity": null, "raman_active": true, "kinetic_energy": "Lu 73%, O 25%"}, {"frequency_cm-1": 156, "symmetry": "Au (∥ b)", "relative_intensity": 0, "raman_active": false, "kinetic_energy": "Lu 83%"}, {"frequency_cm-1": 161, "symmetry": "Bg", "relative_intensity": null, "raman_active": true, "kinetic_energy": "Lu 82%"}, {"frequency_cm-1": 163, "symmetry": "Bu (⊥ b)", "relative_intensity": 4, "raman_active": false, "kinetic_energy": "Lu 88%"}, {"frequency_cm-1": 178, "symmetry": "Bg", "relative_intensity": null, "raman_active": true, "kinetic_energy": "Lu 66%, O 32%"}, {"frequency_cm-1": 191, "symmetry": "Bu (⊥ b)", "relative_intensity": 23, "raman_active": false, "kinetic_energy": "O 67%, Lu 25%"}, {"frequency_cm-1": 194, "symmetry": "Au (∥ b)", "relative_intensity": 0, "raman_active": false, "kinetic_energy": "O 84%", "motion": "turns SiO₄ groups"}, {"frequency_cm-1": 194, "symmetry": "Bu (⊥ b)", "relative_intensity": 6, "raman_active": false, "kinetic_energy": "Lu 77%, O 19%"}, {"frequency_cm-1": 195, "symmetry": "Ag", "relative_intensity": null, "raman_active": true, "kinetic_energy": "O 73%, Lu 18%", "motion": "turns SiO₄ groups"}, {"frequency_cm-1": 207, "symmetry": "Au (∥ b)", "relative_intensity": 3, "raman_active": false, "kinetic_energy": "O 75%, Si 16%", "motion": "stretches Lu–O"}, {"frequency_cm-1": 218, "symmetry": "Bu (⊥ b)", "relative_intensity": 35, "raman_active": false, "kinetic_energy": "O 55%, Lu 32%"}, {"frequency_cm-1": 218, "symmetry": "Bg", "relative_intensity": null, "raman_active": true, "kinetic_energy": "O 63%, Lu 32%"}, {"frequency_cm-1": 220, "symmetry": "Ag", "relative_intensity": null, "raman_active": true, "kinetic_energy": "O 66%, Lu 20%"}, {"frequency_cm-1": 225, "symmetry": "Bg", "relative_intensity": null, "raman_active": true, "kinetic_energy": "O 47%, Lu 41%"}, {"frequency_cm-1": 238, "symmetry": "Bg", "relative_intensity": null, "raman_active": true, "kinetic_energy": "O 58%, Lu 32%"}, {"frequency_cm-1": 243, "symmetry": "Au (∥ b)", "relative_intensity": 15, "raman_active": false, "kinetic_energy": "O 69%, Si 20%", "motion": "shifts SiO₄ groups"}, {"frequency_cm-1": 246, "symmetry": "Bu (⊥ b)", "relative_intensity": 27, "raman_active": false, "kinetic_energy": "O 80%"}, {"frequency_cm-1": 247, "symmetry": "Au (∥ b)", "relative_intensity": 36, "raman_active": false, "kinetic_energy": "O 72%, Lu 16%", "motion": "shifts SiO₄ groups"}, {"frequency_cm-1": 262, "symmetry": "Bu (⊥ b)", "relative_intensity": 6, "raman_active": false, "kinetic_energy": "O 82%", "motion": "stretches Lu–O"}, {"frequency_cm-1": 265, "symmetry": "Ag", "relative_intensity": null, "raman_active": true, "kinetic_energy": "O 78%", "motion": "stretches Lu–O"}, {"frequency_cm-1": 278, "symmetry": "Bg", "relative_intensity": null, "raman_active": true, "kinetic_energy": "O 72%, Lu 16%"}, {"frequency_cm-1": 280, "symmetry": "Ag", "relative_intensity": null, "raman_active": true, "kinetic_energy": "O 73%, Si 25%", "motion": "shifts SiO₄ groups"}, {"frequency_cm-1": 281, "symmetry": "Au (∥ b)", "relative_intensity": 3, "raman_active": false, "kinetic_energy": "O 93%", "motion": "turns SiO₄ groups"}, {"frequency_cm-1": 294, "symmetry": "Bg", "relative_intensity": null, "raman_active": true, "kinetic_energy": "O 89%", "motion": "turns SiO₄ groups"}, {"frequency_cm-1": 302, "symmetry": "Bu (⊥ b)", "relative_intensity": 13, "raman_active": false, "kinetic_energy": "O 87%", "motion": "stretches Lu–O"}, {"frequency_cm-1": 303, "symmetry": "Ag", "relative_intensity": null, "raman_active": true, "kinetic_energy": "O 85%", "motion": "stretches Lu–O"}, {"frequency_cm-1": 304, "symmetry": "Bg", "relative_intensity": null, "raman_active": true, "kinetic_energy": "O 76%, Si 17%", "motion": "stretches Lu–O"}, {"frequency_cm-1": 315, "symmetry": "Au (∥ b)", "relative_intensity": 2, "raman_active": false, "kinetic_energy": "O 81%", "motion": "stretches Lu–O"}, {"frequency_cm-1": 323, "symmetry": "Bu (⊥ b)", "relative_intensity": 9, "raman_active": false, "kinetic_energy": "O 91%", "motion": "turns SiO₄ groups"}, {"frequency_cm-1": 329, "symmetry": "Ag", "relative_intensity": null, "raman_active": true, "kinetic_energy": "O 84%", "motion": "stretches Lu–O"}, {"frequency_cm-1": 353, "symmetry": "Ag", "relative_intensity": null, "raman_active": true, "kinetic_energy": "O 91%"}, {"frequency_cm-1": 358, "symmetry": "Bu (⊥ b)", "relative_intensity": 14, "raman_active": false, "kinetic_energy": "O 94%", "motion": "bends SiO₄ groups"}, {"frequency_cm-1": 359, "symmetry": "Au (∥ b)", "relative_intensity": 1, "raman_active": false, "kinetic_energy": "O 96%", "motion": "stretches Lu–O"}, {"frequency_cm-1": 375, "symmetry": "Bg", "relative_intensity": null, "raman_active": true, "kinetic_energy": "O 89%", "motion": "stretches Lu–O"}, {"frequency_cm-1": 391, "symmetry": "Ag", "relative_intensity": null, "raman_active": true, "kinetic_energy": "O 92%", "motion": "stretches Lu–O"}, {"frequency_cm-1": 395, "symmetry": "Bg", "relative_intensity": null, "raman_active": true, "kinetic_energy": "O 98%", "motion": "stretches Lu–O"}, {"frequency_cm-1": 397, "symmetry": "Bu (⊥ b)", "relative_intensity": 23, "raman_active": false, "kinetic_energy": "O 84%", "motion": "stretches Lu–O"}, {"frequency_cm-1": 410, "symmetry": "Au (∥ b)", "relative_intensity": 35, "raman_active": false, "kinetic_energy": "O 92%", "motion": "stretches Lu–O"}, {"frequency_cm-1": 424, "symmetry": "Ag", "relative_intensity": null, "raman_active": true, "kinetic_energy": "O 96%", "motion": "bends SiO₄ groups"}, {"frequency_cm-1": 441, "symmetry": "Au (∥ b)", "relative_intensity": 7, "raman_active": false, "kinetic_energy": "O 91%", "motion": "bends SiO₄ groups"}, {"frequency_cm-1": 447, "symmetry": "Bu (⊥ b)", "relative_intensity": 26, "raman_active": false, "kinetic_energy": "O 86%", "motion": "bends SiO₄ groups"}, {"frequency_cm-1": 452, "symmetry": "Bg", "relative_intensity": null, "raman_active": true, "kinetic_energy": "O 97%", "motion": "bends SiO₄ groups"}, {"frequency_cm-1": 458, "symmetry": "Ag", "relative_intensity": null, "raman_active": true, "kinetic_energy": "O 77%, Si 22%", "motion": "bends SiO₄ groups"}, {"frequency_cm-1": 465, "symmetry": "Bu (⊥ b)", "relative_intensity": 11, "raman_active": false, "kinetic_energy": "O 78%, Si 21%", "motion": "bends SiO₄ groups"}, {"frequency_cm-1": 470, "symmetry": "Ag", "relative_intensity": null, "raman_active": true, "kinetic_energy": "O 94%", "motion": "stretches Lu–O"}, {"frequency_cm-1": 478, "symmetry": "Au (∥ b)", "relative_intensity": 2, "raman_active": false, "kinetic_energy": "O 92%", "motion": "bends SiO₄ groups"}, {"frequency_cm-1": 483, "symmetry": "Bu (⊥ b)", "relative_intensity": 1, "raman_active": false, "kinetic_energy": "O 90%", "motion": "stretches Lu–O"}, {"frequency_cm-1": 484, "symmetry": "Bg", "relative_intensity": null, "raman_active": true, "kinetic_energy": "O 93%", "motion": "stretches Lu–O"}, {"frequency_cm-1": 497, "symmetry": "Au (∥ b)", "relative_intensity": 3, "raman_active": false, "kinetic_energy": "O 77%, Si 23%", "motion": "bends SiO₄ groups"}, {"frequency_cm-1": 509, "symmetry": "Bg", "relative_intensity": null, "raman_active": true, "kinetic_energy": "O 78%, Si 20%", "motion": "bends SiO₄ groups"}, {"frequency_cm-1": 510, "symmetry": "Au (∥ b)", "relative_intensity": 0, "raman_active": false, "kinetic_energy": "O 75%, Si 23%", "motion": "bends SiO₄ groups"}, {"frequency_cm-1": 511, "symmetry": "Bu (⊥ b)", "relative_intensity": 42, "raman_active": false, "kinetic_energy": "O 83%, Si 16%", "motion": "bends SiO₄ groups"}, {"frequency_cm-1": 536, "symmetry": "Bg", "relative_intensity": null, "raman_active": true, "kinetic_energy": "O 73%, Si 26%", "motion": "bends SiO₄ groups"}, {"frequency_cm-1": 541, "symmetry": "Ag", "relative_intensity": null, "raman_active": true, "kinetic_energy": "O 89%", "motion": "stretches Lu–O"}, {"frequency_cm-1": 551, "symmetry": "Bu (⊥ b)", "relative_intensity": 5, "raman_active": false, "kinetic_energy": "O 83%", "motion": "stretches Lu–O"}, {"frequency_cm-1": 554, "symmetry": "Ag", "relative_intensity": null, "raman_active": true, "kinetic_energy": "O 81%, Si 18%", "motion": "bends SiO₄ groups"}, {"frequency_cm-1": 565, "symmetry": "Bg", "relative_intensity": null, "raman_active": true, "kinetic_energy": "O 77%, Si 22%", "motion": "bends SiO₄ groups"}, {"frequency_cm-1": 571, "symmetry": "Au (∥ b)", "relative_intensity": 16, "raman_active": false, "kinetic_energy": "O 76%, Si 24%", "motion": "bends SiO₄ groups"}, {"frequency_cm-1": 577, "symmetry": "Ag", "relative_intensity": null, "raman_active": true, "kinetic_energy": "O 85%, Si 15%", "motion": "bends SiO₄ groups"}, {"frequency_cm-1": 582, "symmetry": "Bu (⊥ b)", "relative_intensity": 2, "raman_active": false, "kinetic_energy": "O 84%, Si 16%", "motion": "bends SiO₄ groups"}, {"frequency_cm-1": 583, "symmetry": "Au (∥ b)", "relative_intensity": 0, "raman_active": false, "kinetic_energy": "O 94%", "motion": "stretches Lu–O"}, {"frequency_cm-1": 608, "symmetry": "Bg", "relative_intensity": null, "raman_active": true, "kinetic_energy": "O 90%", "motion": "stretches Lu–O"}, {"frequency_cm-1": 816, "symmetry": "Au (∥ b)", "relative_intensity": 13, "raman_active": false, "kinetic_energy": "O 71%, Si 29%", "motion": "stretches Si–O antisymmetrically"}, {"frequency_cm-1": 824, "symmetry": "Bu (⊥ b)", "relative_intensity": 65, "raman_active": false, "kinetic_energy": "O 70%, Si 30%", "motion": "stretches Si–O antisymmetrically"}, {"frequency_cm-1": 833, "symmetry": "Ag", "relative_intensity": null, "raman_active": true, "kinetic_energy": "O 67%, Si 32%", "motion": "stretches Si–O antisymmetrically"}, {"frequency_cm-1": 834, "symmetry": "Bg", "relative_intensity": null, "raman_active": true, "kinetic_energy": "O 68%, Si 32%", "motion": "stretches Si–O antisymmetrically"}, {"frequency_cm-1": 859, "symmetry": "Bu (⊥ b)", "relative_intensity": 54, "raman_active": false, "kinetic_energy": "O 79%, Si 21%", "motion": "stretches Si–O"}, {"frequency_cm-1": 868, "symmetry": "Ag", "relative_intensity": null, "raman_active": true, "kinetic_energy": "O 88%", "motion": "stretches Si–O"}, {"frequency_cm-1": 872, "symmetry": "Bg", "relative_intensity": null, "raman_active": true, "kinetic_energy": "O 88%", "motion": "stretches Si–O"}, {"frequency_cm-1": 874, "symmetry": "Au (∥ b)", "relative_intensity": 0, "raman_active": false, "kinetic_energy": "O 86%", "motion": "stretches Si–O"}, {"frequency_cm-1": 916, "symmetry": "Bg", "relative_intensity": null, "raman_active": true, "kinetic_energy": "O 69%, Si 31%", "motion": "stretches Si–O antisymmetrically"}, {"frequency_cm-1": 919, "symmetry": "Bu (⊥ b)", "relative_intensity": 63, "raman_active": false, "kinetic_energy": "O 75%, Si 25%", "motion": "stretches Si–O"}, {"frequency_cm-1": 928, "symmetry": "Au (∥ b)", "relative_intensity": 0, "raman_active": false, "kinetic_energy": "O 70%, Si 30%", "motion": "stretches Si–O antisymmetrically"}, {"frequency_cm-1": 965, "symmetry": "Ag", "relative_intensity": null, "raman_active": true, "kinetic_energy": "O 69%, Si 31%", "motion": "stretches Si–O antisymmetrically"}, {"frequency_cm-1": 971, "symmetry": "Au (∥ b)", "relative_intensity": 100, "raman_active": false, "kinetic_energy": "O 55%, Si 45%", "motion": "stretches Si–O antisymmetrically"}, {"frequency_cm-1": 978, "symmetry": "Ag", "relative_intensity": null, "raman_active": true, "kinetic_energy": "O 57%, Si 43%", "motion": "stretches Si–O antisymmetrically"}, {"frequency_cm-1": 1007, "symmetry": "Bu (⊥ b)", "relative_intensity": 11, "raman_active": false, "kinetic_energy": "O 59%, Si 41%", "motion": "stretches Si–O antisymmetrically"}, {"frequency_cm-1": 1012, "symmetry": "Bg", "relative_intensity": null, "raman_active": true, "kinetic_energy": "O 59%, Si 40%", "motion": "stretches Si–O antisymmetrically"}]}, "ground_state": {"method": "r²SCAN", "program": "dft", "energy_above_hull_meV_per_atom": 19, "magnetic_order": "none"}, "notes_on_the_results": {"notes": ["The Born charges, as means over directions and each element's atoms, are 3.68 for Lu, 3.27 for Si and −2.13 for O.", "The remaining notes are on the crystal's structure and ground state.", "The crystal lies 19 meV per atom above another structure of this formula, a measured one (COD 2300211) in space group C2/c."]}, "run_times": {"this_property": ["r²SCAN DFPT Γ-point phonons, permittivity and Born charges with their ground state (32 atoms, 24 k-points, further k-points of its own for the field's response): 2.2 min on 16 vCPUs (AMD EPYC)."]}}